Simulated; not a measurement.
{"material": "amorphous Zn₈₀Al₁₅In₅ oxide", "nominal_atomic_percent": {"Al": 7.14, "In": 2.38, "O": 52.38, "Zn": 38.1}, "how_its_cells_were_made": "The learned potential PET-MAD-S 1.6 cooled 6 melts of about 102 atoms (starting temperature 2300 to 2700 K) at 50 to 60 K/ps, with its pressure corrected to DFT's, to 45% of their starting temperature, and then to 300 K in a few ps. VASP, in r²SCAN+rVV10 without spin, then relaxed each glass's atoms and volume at 0 K. Springs kept the hot anions from pairing. So fast a quench leaves more disorder than a real glass has, and the composition may really crystallise or unmix.", "cell": "Number 1 of 6. One cell's values scatter about the glass's.", "atoms_in_the_cell": {"Al": 7, "In": 3, "O": 53, "Zn": 38}, "structure": {"method": "A learned potential's quench, last relaxed in r²SCAN+rVV10 by our DFT code.", "cubic_cell_side_angstrom": 10.734, "positions_angstrom": {"Al": [[1.23, 1.02, 4.56], [6.32, 9.99, 4.15], [7.92, 6.27, 6.95], [10.19, 8.34, 1.14], [8.29, 0.03, 0.47], [8.33, 6.96, 9.81], [3.26, 4.63, 2.91]], "In": [[2.96, 8.68, 8.54], [3.1, 0.79, 9.93], [7.31, 5.79, 4.03]], "O": [[1.15, 1.53, 6.23], [4.4, 10.24, 8.89], [4.33, 2.44, 9.76], [10.05, 2.86, 8.99], [8.6, 2.09, 3.88], [7.0, 7.98, 10.38], [6.59, 0.43, 0.47], [8.01, 9.87, 4.47], [2.34, 9.25, 6.54], [2.88, 0.62, 4.11], [5.76, 0.87, 3.54], [8.85, 4.78, 6.86], [1.72, 4.84, 9.86], [4.73, 5.35, 10.34], [1.54, 10.38, 9.05], [10.7, 7.26, 2.36], [5.8, 8.99, 2.72], [3.68, 3.73, 4.41], [9.96, 7.37, 10.43], [8.68, 9.27, 1.47], [3.96, 4.5, 7.44], [1.65, 6.98, 8.13], [5.21, 9.45, 5.45], [6.71, 3.38, 1.39], [0.07, 7.26, 5.18], [4.19, 5.96, 2.16], [9.28, 4.86, 4.05], [7.29, 6.16, 1.98], [3.41, 0.17, 1.22], [10.72, 10.56, 4.28], [1.71, 5.32, 3.46], [5.26, 6.48, 4.69], [4.95, 1.69, 6.47], [1.45, 1.82, 0.16], [4.81, 7.72, 8.1], [10.13, 4.07, 1.3], [10.15, 9.46, 6.82], [3.32, 3.42, 1.68], [9.41, 1.14, 1.27], [6.56, 3.91, 4.63], [0.93, 4.33, 6.46], [7.03, 10.16, 7.87], [6.29, 5.72, 7.07], [0.99, 2.4, 3.45], [0.52, 9.74, 1.15], [2.49, 7.98, 10.67], [7.9, 7.19, 5.46], [2.82, 8.47, 3.3], [6.9, 2.67, 8.79], [8.02, 5.26, 9.96], [8.92, 1.84, 6.63], [9.07, 10.66, 9.62], [8.5, 7.38, 8.14]], "Zn": [[8.79, 9.33, 8.13], [8.0, 1.15, 8.22], [4.52, 7.54, 3.3], [10.01, 10.57, 2.57], [10.57, 5.37, 2.66], [1.73, 3.76, 4.84], [9.9, 2.61, 2.58], [5.23, 0.04, 1.78], [8.31, 4.53, 0.97], [5.09, 5.8, 8.53], [9.29, 8.58, 5.17], [2.33, 1.78, 1.99], [3.26, 9.63, 4.9], [4.32, 1.84, 4.69], [2.14, 5.03, 7.84], [0.4, 3.45, 10.45], [5.52, 7.6, 6.26], [8.45, 3.9, 8.65], [7.09, 8.08, 1.58], [6.84, 2.5, 3.17], [4.99, 4.69, 5.69], [0.78, 7.99, 6.77], [5.99, 9.06, 9.18], [2.37, 9.27, 1.54], [3.31, 3.89, 10.53], [0.98, 10.64, 7.2], [10.29, 5.44, 5.63], [9.03, 0.62, 5.16], [10.69, 2.7, 7.22], [8.29, 3.34, 5.45], [5.33, 10.7, 7.09], [5.77, 5.09, 1.22], [0.15, 0.41, 10.37], [1.35, 7.32, 3.73], [5.04, 2.88, 7.94], [0.95, 6.67, 9.93], [3.6, 6.62, 0.42], [6.18, 2.27, 10.56]]}}, "density": {"method": "The volume that VASP's r²SCAN+rVV10 gave after the learned potential's quench.", "known_error": "It was 4% from the measured density (root mean square) in 45 oxide glasses and dense films.", "g_per_cm3": 5.19}, "thermal_conductivity": {"method": "Calculated by the harmonic theory of Allen and Feldman, in r²SCAN+rVV10 without spin, by our plane-wave PAW DFT code. That relaxed the cell's atoms again at its volume, to 0.003 eV/Å, and found its force constants by perturbation theory, at 500 eV and Γ. They were interpolated to 4×4×4 wavevectors, with the long-ranged forces of the Born charges. A mode's diffusivity sums its couplings to the others by the heat flux, and we gave that sum's delta function a Gaussian's standard deviation of 1 meV, which is four spacings of the lower half of the modes. The modes have Bose–Einstein statistics, and the structure is frozen at every temperature. Anharmonicity, the long free paths of sound waves, any electrons' heat and a film's interfaces are left out.", "known_error": "It usually reads low, and it failed its check on films. For about 55 bulk oxide glasses at room temperature, it gave a median 0.8 of the measured value, and 0.65 to 1.1 for eight in ten. About a quarter of those were measured as diffusivities, which we multiplied by our own heat capacities. For 19 oxide and nitride films the median was 0.8 too, but that range was 0.5 to 1.6, and it predicted the changes between one laboratory's films no better than assuming none. In–Zn and In–Ga–Zn oxides read 0.45 to 0.75, and no oxide of Hf or Zr could be checked. Other temperatures are nearly unchecked, and the cold values can be much lower still, as Si₃N₄'s was at 100 K.", "at_300_k_w_per_m_k": 0.746, "along_x_y_and_z_at_300_k_w_per_m_k": [0.708, 0.768, 0.762], "by_temperature_w_per_m_k": {"100 K": 0.449, "150 K": 0.572, "200 K": 0.653, "250 K": 0.708, "300 K": 0.746, "400 K": 0.791, "500 K": 0.816, "600 K": 0.83}}, "dielectric_response": {"method": "Perturbation theory in r²SCAN+rVV10 by our DFT code, on a shifted 2×2×2 mesh, with the ions' part from the harmonic modes at Γ. One soft mode can dominate that part in a cell.", "known_error": "These weren't themselves checked against measurements. In 356 oxide cells both constants were a median 2% above those of a method in VASP, whose static constant erred by about 25% against measured oxides. That one was 1.6 to 1.8 times too high for five of nine films with much La or Zr, and only 0.4 to 0.6 of the four highest measured constants, those of Nb₂O₅, SrTa₂O₆, LaLuO₃ and a bismuth borate.", "electronic_dielectric_constant": 3.87, "static_dielectric_constant": 10.4, "mean_born_charges_e": {"Al": 2.58, "In": 3.02, "O": -2.0, "Zn": 2.08}}, "run_times": ["r²SCAN+rVV10 relaxation, perturbation theory with a field and Allen–Feldman sums in our DFT code (101 atoms): 514 s on 16 vCPUs (AMD EPYC)."]}